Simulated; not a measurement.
{"formula": "Rb2InVBr6", "space_group": "I4/m", "property": "relaxed structure and formation energy", "method": {"name": "r²SCAN+U+rVV10 (U = 1 eV on V)", "program": "dft", "known_error": "On oxides and halides with a U in our tests, it missed measured formation enthalpies by 0.03 eV per atom and volumes by 2% on average. Its competing phases and elements may have used any of our builds. Put on one zero, their energies agreed within 0.13 meV per atom in nine of ten, but about one magnetic run in fifty ended in another state."}, "notes": ["A learned potential took the relaxation's first steps, and DFT finished it. No distortion of lower symmetry was looked for, except any that an order of spins or orbitals brings, so the crystal may be unstable against one.", "The hull is built from a list of measured and predicted phases of these elements, in the same method. Most of those were relaxed by a learned potential and then loosely by DFT, which in a few left the potential's cell as it was.", "The energies of the metals with a U, and of O₂, F₂ and Cl₂, each have a shift that is fitted to measured formation enthalpies.", "A label such as Br1 counts that element's sites, in the structure's order.", "The formation energy is relative to bcc Rb, fcc In, V's fitted energy and solid Br₂.", "Our list of phases has no other structure of this formula, so none was compared.", "r²SCAN+U+rVV10 can choose the wrong magnetic order, or give one to a crystal that really has none."], "caution": "Some of these results are doubtful; see the notes after them.", "structure": {"cell": {"a": 7.507, "c": 11.234}, "sites": [["Rb", "4d", 0, 0.5, 0.25], ["In", "2a", 0, 0, 0], ["V", "2b", 0, 0, 0.5], ["Br", "4e", 0, 0, 0.2602], ["Br", "8h", 0.197, 0.3248, 0]], "relaxed_in": "r²SCAN+U+rVV10 (U = 1 eV on V)", "before_relaxation": {"source": "a calculated one from the Alexandria database", "space_group": "R-3", "cell": {"a": 8.139, "c": 18.724}, "sites": [["Rb", "6c", 0, 0, 0.2574], ["In", "3a", 0, 0, 0], ["V", "3b", 0, 0, 0.5], ["Br", "18f", 0.0452, 0.4522, 0.2454]]}}, "values": {"formation_energy_eV_per_atom": -1.382, "energy_above_hull_meV_per_atom": 97, "band_gap_eV": 0.0, "states_at_fermi_level_per_eV_per_atom": 0.07, "unenhanced_sommerfeld_coefficient_mJ_per_K2_per_mol_of_atoms": 0.16, "density_g_per_cm3": 4.28, "volume_Å3_per_atom": 31.66, "magnetic_order": "antiferromagnetic", "kind_of_order_is_decided_in_this_method": true, "net_moment_μB_per_formula_unit": 0.0, "dimensions_of_bonding": 3, "is_polar": false, "nearest_neighbours_Å": {"V–Br": 2.63, "In–Br": 2.85, "Rb–Br": 3.44}, "neighbours": {"Rb": "8 Br (4 at 3.44 and 4 at 3.76 Å) [4 more Br at 4.36 Å]", "In": "6 Br (4 at 2.85 and 2 at 2.92 Å) [InBr₆ octahedron]", "V": "6 Br (4 at 2.63 and 2 at 2.69 Å) [VBr₆ octahedron]", "Br1": "1 V at 2.69 Å, 1 In at 2.92 Å (V–Br–In 180°) and 4 Rb at 3.76 Å", "Br2": "1 V at 2.63 Å, 1 In at 2.85 Å (V–Br–In 151°) and 2 Rb at 3.44 Å"}, "lowest_mixture_of_other_formulas": [{"formula": "RbInBr3", "space_group": "P-3", "share_of_atoms": 0.5, "formation_energy_eV_per_atom": -1.4, "structure_is_by_analogy": true}, {"formula": "RbVBr3", "space_group": "P6_3/mmc", "share_of_atoms": 0.5, "formation_energy_eV_per_atom": -1.558, "structure_is_from": "the Materials Project"}], "energy_above_that_mixture_meV_per_atom": 97}, "notes_on_the_results": {"notes": ["The states at the Fermi level are averaged over about 0.1 eV. Its bands overlap so little that this average may be what gives it most of them, so they and the Sommerfeld coefficient are only rough.", "The crystal's relaxation began in space group R-3 with 10 atoms in the primitive cell, and didn't keep that symmetry, though it ended within 0.03 Å of some that it had lacked.", "Through its 6 Br, In shares corners with 6 V. Through its 6 Br, V shares corners with 6 In. That count leaves out Rb.", "Occupations of the d shells' natural orbitals, out of 1 for each spin, with U = 1 eV on V: V, majority 0.99 × 2, 0.93, 0.18, 0.16 and minority 0.15, 0.12, 0.04, 0.03 × 2.", "The electrons with a U may settle in several states, and this is the lowest that a search found in this cell.", "Any gap is under 0.05 eV, as the valence and conduction bands touch or nearly do. They are at most 0.02 eV apart.", "The crystal comes out as a metal with its U, which suits insulators: a U favours moments, and an order of charges or orbitals that would open a gap can be missed."]}, "run_times": {"relaxation_and_ground_state": ["The learned potential PET-OMat, first guess at the structure, which DFT may not use (10 atoms): 6 s on 4 vCPUs (Intel Xeon).", "r²SCAN+U+rVV10 single point (10 atoms, 3×3×3 k-mesh, spin-polarised): 51 s on 4 vCPUs (Intel Xeon).", "r²SCAN+U+rVV10 search for the lowest filling of the orbitals, 3 runs (spin-polarised, light settings): from 40 s (20 atoms, 4 k-points) to 4.4 min (10 atoms, 2×2×2 k-mesh) on 4 vCPUs (Intel Xeon), summing to 7.1 min.", "r²SCAN+U+rVV10 single point, 7 runs (10 atoms, 3×3×3 k-mesh, spin-polarised): 28 to 44 s each on 4 vCPUs (Intel Xeon), summing to 4.2 min.", "r²SCAN+U+rVV10 single point, 24 runs: from 9 s (20 atoms, 8 k-points, spin-polarised, light settings) to 49 s (10 atoms, 192 k-points, spin-polarised) on 16 vCPUs, summing to 9.5 min.", "r²SCAN+U+rVV10 relaxation, 13 runs (spin-polarised): from 20 s (10 atoms, 4×4×4 k-mesh, 2 steps) to 2.0 min (20 atoms, 64 k-points, 6 steps) on 16 vCPUs (Intel Xeon), summing to 13 min.", "r²SCAN+U+rVV10 single point with band energies, 3 runs (20 atoms, 150 k-points, spin-polarised): from 55 s (bands at 17 k-points) to 81 s (bands at 58 k-points) on 16 vCPUs, summing to 3.5 min.", "Together these used 7.8 vCPU-hours."]}}